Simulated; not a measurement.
{"formula": "MgTiO3", "space_group": "R-3", "property": "point defect", "of": {"defect": "interstitial Ti"}, "method": {"name": "DD-RSH-CAM supercell at one k-point, with the atoms held where r²SCAN left them after a search in PBEsol, and corrected for its size", "program": "VASP 6.6.1, with our DFT code for the band gap and the permittivities, and pydefect 0.10.1 for the correction", "known_error": "This sort of defect wasn't checked systematically, but donors' levels deeper than 0.1 eV were 0.4 eV from measured ones on average, and anion vacancies' 0.2 eV."}, "notes": ["Charges from +4 to 0 were calculated, in a supercell of 80 atoms whose images lie 10.1 Å apart. There, at one mean-value k-point, away from Γ, VASP relaxed eleven defect structures with PBEsol, and then, with r²SCAN, the best at each charge that the defect held. A relaxation stops, often at its first step in the second functional, once it is predicted to gain under 4 meV more in the first or 8 meV in the second, and that gain is counted. One that runs out of steps may have up to 50 meV left. The size correction (after Kumagai and Oba) uses a static permittivity of 12 to 21 by axis.", "Each charge's spin was chosen in PBEsol, at a k-point that splits degenerate levels, so a higher one may be the true one. Only its likeliest places were calculated, so a lower one may have been missed. Only the nearest neighbours are listed, so longer bonds may be left out.", "The remaining notes are on the crystal's structure and ground state.", "In a wide-gap oxide of Ti, V, Nb, Ta, Mo or W, the gap in r²SCAN is typically 0 to 15% below the measured edge of absorption, by our tests."], "caution": "Some of these results are doubtful; see the notes after them.", "structure": {"cell": {"a": 5.054, "c": 13.879}, "sites": [["Mg", "6c", 0, 0, 0.1454], ["Ti", "6c", 0, 0, 0.356], ["O", "18f", 0.0177, 0.3717, 0.92]], "relaxed_in": "r²SCAN", "starting_structure": "a measured one from the Crystallography Open Database"}, "values": {"host_band_gap_eV": 6.77, "stable_charges": null, "transition_levels": [{"charges": "+4/+3", "above_valence_band_eV": 3.21, "below_conduction_band_eV": 3.56}, {"charges": "+3/+1", "above_valence_band_eV": null, "below_conduction_band_eV": null}, {"charges": "+1/0", "above_valence_band_eV": 5.22, "below_conduction_band_eV": 1.55}]}, "ground_state": {"method": "r²SCAN", "program": "our DFT code", "energy_above_hull_meV_per_atom": 0, "magnetic_order": "none"}, "notes_on_the_results": {"notes": ["VASP then ran DD-RSH-CAM on five of the defect's structures and on the perfect cell, with the atoms held. Those are the states that were stable in r²SCAN or might become so, and the hybrid hasn't tested any other charge. The valence-band top is the perfect cell's highest level, moved by r²SCAN's step from its k-point to the true top, and the gap of 6.8 eV is DD-RSH-CAM's by our DFT code. DD-RSH-CAM's share of exact exchange falls from 100% at short range to 23% at long range, which is the inverse of the crystal's electronic permittivity, and is half way between at 0.3 Å. Where a band edge is made of d levels whose shell isn't full, DD-RSH-CAM's gap can be far too wide: by 1 to 3 eV in the monoxides from MnO to NiO (Liu et al., 2020, J. Phys.: Condens. Matter 32, 015502). In our tests it is 0.7 eV too wide in TiO₂, whose shell is empty, and in LiCoO₂, whose cobalt has no moment, it is 6.5 eV where HSE06 gives 4.2.", "At a charge of +2 it was run only without spin, between two states that have spin. So a lower state there may have been missed, and the level that skips it isn't settled.", "As the Fermi level rises through the gap, the defect's charge seems to go from +4 to +3, then +1, then 0. (+4/+3) lies 3.21 eV above the valence-band top and 3.56 eV below the conduction-band bottom. (+3/+1) isn't settled, and came out 4.70 eV above the valence-band top and 2.07 eV below the conduction-band bottom. It takes more than one electron at once (negative U), and there the charge +2 lies 0.96 eV higher. (+1/0) lies 5.22 eV above the valence-band top and 1.55 eV below the conduction-band bottom. No negative state was found to be stable in the gap.", "Counting from the valence-band top, the study from r²SCAN's energies, in HSE06's gap of 5.3 eV, has (+4/+3) at 2.82 eV; (+3/+2) at 3.76 eV; (+2/+1) at 4.11 eV; (+1/0) at 4.97 eV. That puts (+4/+3) 2.49 eV, (+3/+2) 1.55 eV, (+2/+1) 1.20 eV and (+1/0) 0.34 eV below HSE06's conduction-band bottom. Not all of that study's levels are settled.", "At a charge of +4, it has 6 O at 1.95 Å. At a charge of +3, with one unpaired electron and 91% of the atoms' spin on one Ti, it has 6 O at 2.00 Å. At a charge of +1, with one unpaired electron and 95% of the atoms' spin on three Ti, it has 6 O at 2.02 Å and 2 Mg at 2.44 Å. At a charge of 0, with two unpaired electrons and 96% of the atoms' spin on four Ti, it has 6 O at 2.05 Å and 2 Mg at 2.43 Å.", "At a charge of 0, DD-RSH-CAM leaves a force of 2.5 eV/Å, net of any in the perfect cell, on an atom, so that state might gain up to some tenths of an eV by relaxing.", "Where Ti has a partly filled d or f shell, its levels are less sure, since its structures and spins are r²SCAN's, and a hybrid too can misplace such a shell. No run was made at a negative charge, since the search stops where PBEsol shows no level of the defect's own for more electrons, so such a state isn't ruled out."]}, "run_times": {"this_property": ["Our DFT code, r²SCAN DFPT permittivity and Born charges with their ground state (10 atoms, 98 k-points, 98-point k-mesh for the density and further k-points of its own for the field's response): 3 s on 16 vCPUs (AMD EPYC).", "Our DFT code, RPA@r²SCAN dielectric matrix at one q-point with its ground state (10 atoms, 9 k-points, 918 empty bands, 150 eV screening cutoff): 6 s on 16 vCPUs (AMD EPYC).", "Our DFT code, DD-RSH-CAM single point (10 atoms, 4×4×4 k-mesh): 8 s on 16 vCPUs (AMD EPYC).", "Our DFT code, DD-RSH-CAM's screened stand-in single point with band energies (10 atoms, 4×4×4 k-mesh, bands at 4 k-points): 24 s on 16 vCPUs (Intel Xeon).", "Our DFT code, r²SCAN single point (10 atoms, 98 k-points): 4 s on 4 vCPUs (AMD EPYC).", "Our DFT code, HSE06 single point with band energies (10 atoms, 4×4×4 k-mesh, bands at 4 k-points): 26 s on 16 vCPUs (AMD EPYC).", "Our DFT code, r²SCAN single point with band energies (10 atoms, 6×6×6 k-mesh, bands at 4 k-points): 7 s on 4 vCPUs (AMD EPYC).", "Our DFT code, r²SCAN DFPT Γ-point phonons, permittivity and Born charges with their ground state (10 atoms, 98 k-points, 98-point k-mesh for the density and further k-points of its own for the field's response): 7 s on 16 vCPUs (AMD EPYC).", "pydefect, finite-size charge corrections, 16 runs: 1 to 3 s each on 4 vCPUs, summing to 35 s.", "Its runs, timed or not, include those on the perfect crystal, and the semilocal search for the defect's structures."]}}